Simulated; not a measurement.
{"compound": "Ga2(C3H7S)6", "formula": "C18H42Ga2S6", "g_per_mol": 590.3, "ligands_with_charges_guessed_from_their_bond_lengths": {"C3H7S": "CC(C)[S-], bound 4 by 1 S, 2 by 1 S to 2 metal atoms in the start"}, "crystal": "This packing is hypothetical. The start is the measured structure of Al2(C3H7S)6 (at 223 K, Sherrika Daniel and David M. Hoffman, 2002, doi:10.1021/ic011257g; COD 4318238), with its Al replaced by Ga. A real crystal of the compound, if there is one, may pack or join in another way, which would probably make it less volatile. Some of its sites were disordered, and only one of each was kept. As it's used here, it's in P-1 and is made of molecules, with 1 C18H42Ga2S6 in a primitive cell.", "method": "Plane-wave PAW DFT in VASP 6.6.1, at 520 eV, without spin–orbit coupling. rev-vdW-DF2 relaxed the crystal, with its cell and in its starting symmetry unless a mode at Γ proved clearly unstable, and the free molecule. r²SCAN-D4, r²SCAN+rVV10 and, in all but the dearest crystals, PBE0-D4 are single points on those structures. The compound is taken to stay this crystal and to evaporate whole: melting, other crystal forms, the loss of a ligand and decomposition weren't calculated, so a value doesn't show that it can be sublimed. Each molecule is in a cube that keeps it over 9 Å from its images, with a dipole correction. The crystal's k-mesh is 2×2×2 for its energies, in a primitive cell of 9.0×9.4×10.1 Å. PBE0's exact exchange is cut off at 7 Å in both phases. No other size of molecule was tried in the vapour. Every method shares rev-vdW-DF2's harmonic vibrations. The crystal has no thermal expansion or disorder, which overstates the entropy of sublimation and the pressure. The gas is ideal, with one conformer and any mirror image. Above its melting point the real pressure is the liquid's, which is lower. The vibrations come from finite differences, of 0.007 Å in the gas and 0.007 Å in the crystal, in a cell of 204 atoms at one k-point, with Phonopy and no dipole–dipole correction. Imaginary modes count as real, and none as under 8 cm⁻¹. By our own approximation, each group that can turn has a weak further spring, so that its entropy tends to a free rotor's and doesn't grow without limit.", "known_errors": ["In a check against measurements, rev-vdW-DF2 met our marks for enthalpies and temperatures, but missed our mark for changes between like compounds. They're mostly halides, carbonyls, cyclopentadienyls and β-diketonates, with no amide or alkoxide. Some vibrations, single points and gases' shapes were redone after its first scores.", "On 69 measured crystals the enthalpy's mean error was 13% in rev-vdW-DF2, 13% in r²SCAN-D4, 19% in r²SCAN+rVV10 and 11% in PBE0-D4, with biases of +8%, +3%, +17% and +3%. Part of that is the measurements', as two of one compound differ by 13% on average, in the 39 that have several. In rev-vdW-DF2 the change between 92 like pairs was off by 14 kJ/mol (81% of its mean size), with the right sign in 40 of the 53 changes of 10 kJ/mol or more.", "On 29, the kelvins at which a measured pressure is reached were off by 8%, 12%, 8% and 12%, in that order of methods, and the pressures by a mean 1.0, 1.6, 1.0 and 1.7 powers of ten. For the 16 metal-organics, hypothetical packings included, log10 of the calculated pressure over the measured one averaged +1.2, +1.9, +0.1 and +2.4, and 9 M(acac)3's entropies of sublimation were 12 to 20% too high, which r²SCAN+rVV10's high enthalpies offset.", "Hypothetical packings were off by 24% in 25 enthalpies and 15% in 6 temperatures, in rev-vdW-DF2. The worst temperature, ZrBr4's, was off by -44%.", "A second DFT program, our DFT code, repeated 44 early crystals' static energies on the same structures. It differed by a mean 1.5% in r²SCAN+rVV10, but was always lower in rev-vdW-DF2: by 4 to 7% for compounds with carbon, and by up to 18% for halides.", "In small crystals, 680 eV (six tested) or finer grids (five) moved the static energies by 0.6% at most. Another 3 Å on the least vacuum and the mesh's least repeat (eleven) moved them by up to 0.3%, or 2% in SbI3. A larger cell for the vibrations moved six crystals' entropies by up to 1.6%, and their lowest optical modes by up to 7%, but in 39 whose first cell had forces of over 0.04 eV/Å it moved the entropy by up to 6%, and in 17 of those a low mode by 10 to 58%. ", "For a random 30 early molecules of over 35 atoms, a longer search of the gas's shapes, from another seed, gained at most 0.6 kJ/mol (0.3% of the static energy). "], "spin": {"net_unpaired_electrons": "0", "about": "No other spin of the crystal's own molecule was calculated. The monomer's spin was chosen separately."}, "sublimation": [{"change": "Ga2(C3H7S)6, crystal → Ga2(C3H7S)6, gas", "static_energy_kJ_per_mol": {"rev-vdW-DF2": 160.9, "r²SCAN-D4": 143.2, "r²SCAN+rVV10": 162.7, "PBE0-D4": 141.2, "range": "21.5 kJ/mol, 14% of their mean size"}, "enthalpy_at_298_K_kJ_per_mol": {"rev-vdW-DF2": 157.7, "r²SCAN-D4": 140.0, "r²SCAN+rVV10": 159.5, "PBE0-D4": 138.0, "range": "21.5 kJ/mol, 14% of their mean size"}, "entropy_at_298_K_and_1_bar_J_per_mol_K": 287, "zero_point_change_kJ_per_mol": -3.6}, {"change": "1/2 Ga2(C3H7S)6, crystal → GaC9H21S3 (the monomer), gas", "static_energy_kJ_per_mol": {"rev-vdW-DF2": 143.2, "r²SCAN-D4": 135.7, "r²SCAN+rVV10": 147.0, "PBE0-D4": 142.5, "range": "11.3 kJ/mol, 8% of their mean size"}, "enthalpy_at_298_K_kJ_per_mol": {"rev-vdW-DF2": 139.9, "r²SCAN-D4": 132.4, "r²SCAN+rVV10": 143.6, "PBE0-D4": 139.2, "range": "11.2 kJ/mol, 8% of their mean size"}, "entropy_at_298_K_and_1_bar_J_per_mol_K": 260, "zero_point_change_kJ_per_mol": -3.0}], "vapour_pressure_over_the_crystal": {"°C": [25, 125, 175, 225], "log10_Pa": {"r²SCAN-D4": [-4.3, 1.7, 3.7, 5.3], "r²SCAN+rVV10": [-6.6, 1.9, 3.6], "PBE0-D4": [-4.2, 1.9, 3.9, 5.5]}, "K_at_which_it_is_133_Pa_(1_Torr)": {"rev-vdW-DF2": 443, "r²SCAN-D4": 407, "r²SCAN+rVV10": 454, "PBE0-D4": 404, "range": "50 K, 12% of their mean size"}, "share_of_the_molecules_there": {"Ga2(C3H7S)6": {"rev-vdW-DF2": 0.18, "r²SCAN-D4": 0.73, "r²SCAN+rVV10": 0.29, "PBE0-D4": 0.97}, "GaC9H21S3 (the monomer)": {"rev-vdW-DF2": 0.82, "r²SCAN-D4": 0.27, "r²SCAN+rVV10": 0.71, "PBE0-D4": 0.026}}}, "parts_of_the_first_static_energy_kJ_per_mol": {"parting_the_rigid_molecules_in_rev-vdW-DF2": 179.5, "their_relaxing_in_the_gas_in_rev-vdW-DF2": -18.6, "the_D4_term_of_r²SCAN-D4": 98.9, "the_D4_term_of_PBE0-D4": 155.9}, "in_rev-vdW-DF2": {"mean_bonds_Å": {"relaxed_crystal": {"Ga–S": 2.312}, "gas": {"Ga–S": 2.315}}, "crystal": {"density_g_per_cm3": 1.409, "short_contacts_between_molecules_Å": {"H···H": 2.12, "S···H": 2.81, "C···H": 2.91}, "lowest_optical_modes_at_Γ_cm-1": "35 39 44 47 55 60 61 68 69 76 79 82", "space_group": "P-1", "hall_symbol": "-P 1", "cell_Å_and_degrees": [8.953, 9.366, 10.141, 108.333, 91.038, 118.38], "fractional_sites": "Ga 0.9305 0.3491 0.3479; S 0.9572 0.3931 0.1438; S 0.8028 0.0762 0.3434; S 0.7961 0.4917 0.4930; C 0.6737 0.4301 0.0953; C 0.6805 0.1767 0.9147; C 0.9892 0.9071 0.3044; C 0.8301 0.8851 0.0830; C 0.4814 0.1926 0.4428; C 0.5913 0.4204 0.6907; C 0.7212 0.2891 0.0714; C 0.9346 0.0010 0.2334; C 0.6394 0.3269 0.5616; H 0.5341 0.3704 0.0546; H 0.7472 0.5172 0.0394; H 0.7033 0.5095 0.2086; H 0.5420 0.1182 0.8698; H 0.7083 0.0705 0.8990; H 0.7583 0.2565 0.8549; H 0.0531 0.8462 0.2354; H 0.8758 0.8023 0.3240; H 0.0786 0.9966 0.4069; H 0.7943 0.9564 0.0331; H 0.7102 0.7712 0.0847; H 0.9054 0.8367 0.0174; H 0.3885 0.0929 0.4811; H 0.5160 0.1267 0.3487; H 0.4157 0.2548 0.4117; H 0.4985 0.3232 0.7314; H 0.5279 0.4853 0.6614; H 0.7045 0.5184 0.7769; H 0.6500 0.2040 0.1299; H 0.0512 0.1183 0.2312; H 0.7062 0.2651 0.5916"}, "gas": {"Ga2(C3H7S)6": {"search": "The learned potential OrbMol-v2 relaxed 80 shaken starts, with any groups turned, and no other isomer tried. DFT relaxed the shape that it has in the crystal's start, and the potential's lowest. The second ended lower, by 5.9 kJ/mol.", "ligand_atoms_at_bonding_distance": "Ga has 4 S (×2)", "dipole_D": 0.0, "symmetry_within_0.3_Å": {"symmetry_number": 1}, "lowest_modes_cm-1": "9 19 30 33 37 40 42 43 55 58 62 64", "structure_Å": "Ga 1.524 0.542 0.191; Ga -1.524 -0.542 -0.191; S 3.042 -0.595 1.354; S 1.921 2.468 -0.881; S -3.042 0.595 -1.354; S -1.921 -2.468 0.881; S -0.444 0.801 1.502; S 0.444 -0.801 -1.502; C 2.585 -3.155 2.281; C 1.762 -1.258 3.738; C 2.772 3.025 -3.410; C 4.073 1.229 -2.186; C -2.585 3.155 -2.281; C -1.762 1.258 -3.738; C -4.073 -1.229 2.186; C -2.772 -3.025 3.410; C 0.049 3.444 2.087; C -2.370 2.748 1.767; C -0.049 -3.444 -2.087; C 2.370 -2.748 -1.767; C 1.954 -1.765 2.312; C 2.701 1.845 -2.443; C -1.954 1.765 -2.312; C -2.701 -1.845 2.443; C -0.930 2.583 1.295; C 0.930 -2.583 -1.295; H 1.959 -3.865 2.846; H 3.585 -3.138 2.744; H 2.695 -3.529 1.253; H 1.116 -1.954 4.302; H 1.292 -0.264 3.749; H 2.730 -1.188 4.258; H 3.209 2.697 -4.367; H 3.406 3.828 -3.002; H 1.773 3.441 -3.609; H 4.012 0.361 -1.511; H 4.750 1.966 -1.728; H 4.519 0.889 -3.136; H -1.959 3.865 -2.846; H -3.585 3.138 -2.744; H -2.695 3.529 -1.253; H -1.116 1.954 -4.302; H -1.292 0.264 -3.749; H -2.730 1.188 -4.258; H -4.012 -0.361 1.511; H -4.750 -1.966 1.728; H -4.519 -0.889 3.136; H -3.209 -2.697 4.367; H -3.406 -3.828 3.002; H -1.773 -3.441 3.609; H -0.224 4.505 1.971; H 1.084 3.322 1.738; H 0.009 3.194 3.159; H -2.666 3.805 1.669; H -2.468 2.465 2.828; H -3.062 2.140 1.167; H 0.224 -4.505 -1.971; H -1.084 -3.322 -1.738; H -0.009 -3.194 -3.159; H 2.666 -3.805 -1.669; H 2.468 -2.465 -2.828; H 3.062 -2.140 -1.167; H 0.972 -1.809 1.809; H 2.023 1.080 -2.855; H -0.972 1.809 -1.809; H -2.023 -1.080 2.855; H -0.845 2.812 0.222; H 0.845 -2.812 -0.222"}, "GaC9H21S3 (the monomer)": {"search": "The learned potential OrbMol-v2 relaxed 40 shaken starts, with its groups turned and its ligands swung about the metal. DFT relaxed the shape that it has in the crystal's start, and the potential's lowest. They ended within 0.3 kJ/mol.", "net_unpaired_electrons": 0, "ligand_atoms_at_bonding_distance": "Ga has 3 S", "dipole_D": 0.02, "symmetry_within_0.3_Å": {"symmetry_number": 1, "is_chiral": true}, "lowest_modes_cm-1": "21 36 37 39 47 52 55 59 102 121 154 155", "structure_Å": "Ga -0.013 0.020 -0.010; S -0.284 -1.061 -1.905; S -1.178 -0.566 1.760; S 1.391 1.707 0.107; C -2.295 -2.714 -2.733; C -1.005 -3.481 -0.695; C -1.399 2.046 2.748; C -0.941 0.165 4.380; C 2.739 3.055 -1.847; C 3.210 0.572 -1.695; C -1.599 -2.292 -1.441; C -0.665 0.732 2.989; C 2.156 1.668 -1.587; H -3.090 -3.443 -2.506; H -1.581 -3.194 -3.421; H -2.747 -1.855 -3.248; H -1.801 -4.203 -0.445; H -0.521 -3.172 0.243; H -0.256 -3.993 -1.319; H -1.092 2.791 3.502; H -2.488 1.901 2.830; H -1.178 2.458 1.753; H -0.381 -0.764 4.557; H -2.015 -0.049 4.507; H -0.648 0.901 5.147; H 3.200 3.083 -2.848; H 1.966 3.834 -1.797; H 3.519 3.294 -1.107; H 3.662 0.584 -2.701; H 4.010 0.731 -0.954; H 2.778 -0.426 -1.529; H -2.319 -1.765 -0.795; H 0.420 0.879 2.865; H 1.340 1.476 -2.303"}}}, "run_times": ["r²SCAN single point on a molecule, to choose its spin, in VASP (68 atoms): 85 s on 32 vCPUs (Intel Xeon).", "rev-vdW-DF2 relaxation of a crystal and its cell in VASP (68 atoms): 479 s on 16 vCPUs (AMD EPYC).", "rev-vdW-DF2 force constants of a crystal by finite differences in VASP, 5 runs (204 atoms): 2,114 to 3,803 s each on 32 vCPUs (AMD EPYC, Intel Xeon).", "phonons and free energies from the force constants, in Phonopy (68 atoms): 5 s on 4 vCPUs (AMD EPYC).", "single points on a crystal, up to r²SCAN+rVV10, in VASP (68 atoms): 352 s on 16 vCPUs (Intel Xeon).", "single points on a crystal, up to PBE0, in VASP (68 atoms): 1,691 s on 16 vCPUs (AMD EPYC).", "rev-vdW-DF2 single point on a molecule in its crystal's shape, in VASP (68 atoms): 137 s on 32 vCPUs (AMD EPYC).", "a search of a molecule's shapes, with the learned potential OrbMol-v2, 3 runs (34 to 68 atoms): 72 to 463 s each on 8 vCPUs (AMD EPYC).", "rev-vdW-DF2 relaxation of a molecule in VASP, 2 runs (68 atoms): 545 to 856 s each on 32 vCPUs (AMD EPYC).", "rev-vdW-DF2 force constants of a molecule by finite differences in VASP, 8 runs (68 atoms): 1,180 to 1,956 s each on 32 vCPUs (AMD EPYC, Intel Xeon).", "single points on a molecule, up to r²SCAN+rVV10, in VASP (68 atoms): 644 s on 32 vCPUs (AMD EPYC).", "single points on a molecule, up to PBE0, in VASP (68 atoms): 325 s on 32 vCPUs (AMD EPYC).", "r²SCAN single point on a molecule, to choose its spin, in VASP (34 atoms): 51 s on 16 vCPUs (AMD EPYC).", "rev-vdW-DF2 relaxation of a molecule in VASP, 2 runs (34 atoms): 351 to 1,018 s each on 16 vCPUs (AMD EPYC).", "rev-vdW-DF2 force constants of a molecule by finite differences in VASP, 4 runs (34 atoms): 2,294 to 2,777 s each on 16 vCPUs (AMD EPYC, Intel Xeon).", "single points on a molecule, up to r²SCAN+rVV10, in VASP (34 atoms): 482 s on 16 vCPUs (AMD EPYC).", "single points on a molecule, up to PBE0, in VASP (34 atoms): 228 s on 16 vCPUs (AMD EPYC)."]}